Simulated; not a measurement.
{"formula": "LaSi3N5", "space_group": "P2_12_12_1", "property": "surface energy and band edges", "of": {"face": "(0 1 0)", "termination": "La, with N at 0.33 Å, Si at 0.72 Å and N at 1.33 Å beneath it as cut"}, "method": {"name": "r²SCAN on a slab, with HSE06 for the band edges that are marked so", "program": "dft", "known_error": "In our tests on ten faces, ionisation energies were on average 0.4 eV off in HSE06 and 0.8 in r²SCAN, and up to 1.1 and 1.7 too low (MgO), and seven faces' affinities 0.3 and 0.4 eV off on average, and up to 0.9 and 1.2; the surface energy is untested."}, "notes": ["The band edges are the crystal's own, and leave out the face's states in the gap.", "The cut isn't flat, but goes round some atoms.", "The cut breaks 18.4 La–N (2.58 to 3.12 Å) and 7.3 Si–N (1.77 Å) bonds per nm², for the two new faces together.", "The slab is bare and stoichiometric. A learned potential (PET-OMat) chose its cut and starting positions, from which r²SCAN relaxed it, with its middle held. A reconstruction may have been missed.", "The remaining notes are on the crystal's structure and ground state.", "The gap in r²SCAN is typically 20 to 30% too narrow, by our tests."], "values": {"surface_energy_J_per_m2": 2.45, "ionisation_energy_eV": 3.78, "electron_affinity_eV": 0.09, "ionisation_energy_hse06_eV": 4.21, "electron_affinity_hse06_eV": -0.51, "gap_at_face_eV": 2.24, "empty_surface_states_below_conduction_bottom_eV": 1.45, "tensile_surface_stress_averaged_over_directions_N_per_m": -1.6, "outer_atoms_move_out_from_slab_middle_A": {"La": -0.37}}, "structure": {"cell": {"a": 4.813, "b": 7.849, "c": 11.308}, "sites": [["La", "4a", 0.0033, 0.0592, 0.1686], ["Si", "4a", 0.0092, 0.1624, 0.8404], ["Si", "4a", 0.0194, 0.2935, 0.5834], ["Si", "4a", 0.0184, 0.4676, 0.0414], ["N", "4a", 0.0387, 0.3421, 0.9218], ["N", "4a", 0.158, 0.2071, 0.7068], ["N", "4a", 0.1673, 0.3896, 0.1667], ["N", "4a", 0.1793, 0.9826, 0.9081], ["N", "4a", 0.1963, 0.6517, 0.9924]], "relaxed_in": "r²SCAN", "starting_structure": "a calculated one from the Materials Project", "slab": {"atoms": 108, "thickness_A": 23.5, "surface_cell": {"a": 4.81, "b": 11.31, "gamma": 90.0}}}, "ground_state": {"method": "r²SCAN", "program": "dft", "energy_above_hull_meV_per_atom": 0, "magnetic_order": "none"}, "notes_on_the_results": {"notes": ["Another cut of this face gives 2.45 J/m²."]}, "run_times": {"this_property": ["The learned potential PET-OMat, first guess at the structure, which DFT may not use (36 atoms): 13 s on 4 vCPUs (AMD EPYC).", "The learned potential PET-OMat, screening and relaxations of candidate slabs, 5 runs: from 1.9 min (at most 128 atoms, 1 face) to 15 min (at most 200 atoms, 5 faces) on 16 vCPUs, summing to 34 min.", "r²SCAN single point, 2 runs (cell with vacuum): 5 s (180 atoms, 6 k-points) and 7 s (216 atoms, 4 k-points) on one H100 GPU.", "r²SCAN single point, 8 runs: from 18 s (36 atoms, 30 k-points) to 2.3 min (108 atoms, 6 k-points, cell with vacuum) on 4 vCPUs, summing to 6.7 min.", "r²SCAN single point, 9 runs: from 23 s (72 atoms, 6 k-points, cell with vacuum) to 12 min (216 atoms, 25 k-points, cell with vacuum) on 16 vCPUs, summing to 19 min.", "r²SCAN relaxation in a fixed cell (36 atoms, 12 k-points, cell with vacuum, 7 steps): 3.3 min on 4 vCPUs (AMD EPYC 7R43).", "r²SCAN relaxation in a fixed cell, 7 runs (cell with vacuum): from 34 s (108 atoms, 8 k-points, 6 steps) to 2.2 min (180 atoms, 6 k-points, 8 steps) on 16 vCPUs, summing to 8.2 min.", "r²SCAN single point with band energies, 4 runs (cell with vacuum): from 37 s (72 atoms, 15 k-points, bands at 22 k-points) to 5.9 min (180 atoms, 6 k-points, bands at 14 k-points) on 16 vCPUs, summing to 12 min.", "r²SCAN single point with band energies, 2 runs (36 atoms, bands at 1 k-point): 15 s (30 k-points) and 22 s (18 k-points) on 4 vCPUs (Intel Xeon 6975P-C).", "HSE06 single point with band energies (36 atoms, 18 k-points, bands at 4 k-points): 55 s on 16 vCPUs (Intel Xeon).", "HSE06 single point, 4 runs (cell with vacuum): from 70 s (36 atoms, 6 k-points) to 6.0 min (108 atoms, 4 k-points) on 16 vCPUs (Intel Xeon), summing to 14 min.", "Together these used 24 vCPU-hours and 12 s of an H100.", "These runs were for 5 cuts of its faces together."]}}